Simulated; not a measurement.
{"formula": "PdAu3Zn6", "space_group": "P2_1/m", "property": "electric field gradients and quadrupole couplings", "method": {"name": "r²SCAN", "program": "dft", "known_error": "These runs use's own PAW data, which differ from the ground state's."}, "notes": ["The gradients are for atoms at rest. Vzz is the tensor's principal value of largest size. A coupling is the size of eQVzz/h, for the isotope's tabulated quadrupole moment Q (Stone, IAEA, INDC(NDS)-0833, 2021). A site's number counts its element's sites in the structure's order.", "Spin–orbit coupling is left out, which can move the gradients at and beside Au. In our tests it moved some heavy elements' by next to nothing, and Bi's in Bi₂Se₃ by over half."], "caution": "Some of these results are doubtful; see the notes after them.", "values": {"sites": {"Pd": {"Vzz_1e21_V_per_m2": null}, "Au1": {"Vzz_1e21_V_per_m2": -8.88, "asymmetry": 0.41, "Vzz_axis": "towards a neighbouring Pd", "isotope": "197Au", "quadrupole_coupling_size_MHz": 117, "highest_NQR_line_MHz": 60.4}, "Au2": {"Vzz_1e21_V_per_m2": 4.26, "asymmetry": 0.7, "Vzz_axis": "at 82° to its shortest bond (to Zn)", "isotope": "197Au", "quadrupole_coupling_size_MHz": 56.4, "highest_NQR_line_MHz": 30.4}, "Au3": {"Vzz_1e21_V_per_m2": -9.3, "asymmetry": 0.48, "Vzz_axis": "along its bonds to Au and Pd", "isotope": "197Au", "quadrupole_coupling_size_MHz": 123, "highest_NQR_line_MHz": 63.8}, "Zn1": {"Vzz_1e21_V_per_m2": 1.3, "asymmetry": 0.34, "isotope": "67Zn", "quadrupole_coupling_size_MHz": 3.84, "highest_NQR_line_MHz": 1.13}, "Zn2": {"Vzz_1e21_V_per_m2": -1.42, "asymmetry": 0.72, "isotope": "67Zn", "quadrupole_coupling_size_MHz": 4.17, "highest_NQR_line_MHz": 1.16}, "Zn3": {"Vzz_1e21_V_per_m2": -1.06, "asymmetry": 0.12, "isotope": "67Zn", "quadrupole_coupling_size_MHz": 3.13, "highest_NQR_line_MHz": 0.937}, "Zn4": {"Vzz_1e21_V_per_m2": -2.18, "asymmetry": 0.78, "isotope": "67Zn", "quadrupole_coupling_size_MHz": 6.43, "highest_NQR_line_MHz": 1.76}, "Zn5": {"Vzz_1e21_V_per_m2": 2.7, "asymmetry": 0.0, "isotope": "67Zn", "quadrupole_coupling_size_MHz": 7.97, "highest_NQR_line_MHz": 2.39}, "Zn6": {"Vzz_1e21_V_per_m2": 2.88, "asymmetry": 0.42, "isotope": "67Zn", "quadrupole_coupling_size_MHz": 8.5, "highest_NQR_line_MHz": 2.47}}}, "structure": {"cell": {"a": 7.434, "b": 4.47, "c": 9.71, "beta": 111.36}, "sites": [["Pd", "2e", 0.1201, 0.25, 0.0762], ["Au", "2e", 0.3338, 0.25, 0.8758], ["Au", "2e", 0.7046, 0.25, 0.4804], ["Au", "2e", 0.9161, 0.25, 0.2755], ["Zn", "2e", 0.1103, 0.25, 0.5723], ["Zn", "2e", 0.304, 0.25, 0.364], ["Zn", "2e", 0.5002, 0.25, 0.1767], ["Zn", "2e", 0.5048, 0.25, 0.6678], ["Zn", "2e", 0.7274, 0.25, 0.9756], ["Zn", "2e", 0.9192, 0.25, 0.7864]], "relaxed_in": "r²SCAN", "starting_structure": "a calculated one from the Alexandria database"}, "ground_state": {"method": "r²SCAN", "program": "dft", "energy_above_hull_meV_per_atom": 29, "magnetic_order": "none"}, "notes_on_the_results": {"notes": ["In 10²¹ V/m², Vzz comes out as +0.34 (asymmetry 0.99) at Pd. That isn't given as a value, since it changes much with the k-points.", "At Au2, a coarser mesh of k-points changes the gradient by 8%.", "By Löwdin's projections in the DFT code, Au1's d orbitals hold 9.77 electrons, and dxy + dx²−y² − (dxz + dyz)/2 − dz² is +0.01, with z along the axis of Vzz; Au2's d orbitals hold 9.77 electrons, and dxy + dx²−y² − (dxz + dyz)/2 − dz² is 0.00, with z along the axis of Vzz; Au3's d orbitals hold 9.78 electrons, and dxy + dx²−y² − (dxz + dyz)/2 − dz² is 0.00, with z along the axis of Vzz. These counts move charge from anions to cations, so they compare only between sites with like neighbours, and to about 0.03 electron. A positive imbalance makes Vzz more positive, but uneven p orbitals, which aren't counted, often outweigh it.", "The gradient at Au1, Au2 and Au3 is less sure than the known error says. Those of linear gold(I) were 11 to 38% too small, and those of square-planar gold(III) up to 1.9 mm/s off, most of all where the measured one is near zero.", "At Zn1, Zn2, Zn3, Zn4, Zn5 and Zn6, a coarser mesh of k-points may change the gradient by up to a quarter, or by 0.04 × 10²¹ V/m² where it is small.", "Where the asymmetry is near 1, Vzz's sign and axis say little."]}, "run_times": {"this_property": ["r²SCAN single point with electric field gradients (20 atoms, 630 k-points): 3.2 min on 16 vCPUs (Intel Xeon).", "r²SCAN single point with electric field gradients on a coarser k-mesh as a check (20 atoms, 320 k-points): 2.8 min on 4 vCPUs (Intel Xeon).", "r²SCAN single point (20 atoms, 320 k-points): 68 s on 16 vCPUs (Intel Xeon).", "Together these used 81 vCPU-minutes."]}}